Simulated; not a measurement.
{"formula": "Mg3BiN", "space_group": "Pm-3m", "property": "point defect", "of": {"defect": "C on Bi's site"}, "method": {"name": "r²SCAN supercell at one k-point, searched from several starting structures in PBEsol, corrected for its size, and set against HSE06's band edges", "program": "VASP 6.6.1, with our DFT code for the band edges and the permittivity, and pydefect 0.10.1 for the correction", "known_error": "Twenty-four acceptors' levels were 0.26 eV from measured ones on average, and mostly too deep; formation energies were 0.5 eV off for Schottky and Frenkel pairs, nearly all in halides, and a like calculation of neutral oxygen vacancies was 0.8 eV off."}, "notes": ["N₂ is taken as no richer than at 1000 K and 1 bar, and all else is at 0 K.", "The remaining notes are on the crystal's structure and ground state.", "Without spin–orbit coupling, the gap in r²SCAN of a compound of Pb, Bi or Po can be far wider than the real one, as it is in PbTe and Bi₂Te₃.", "With spin–orbit coupling a gap in r²SCAN is usually too narrow, so it needn't be nearer the real one than the gap without."], "values": {"host_band_gap_eV": 1.26, "stable_charges": [1, 0, -1], "transition_levels": [{"charges": "+1/0", "above_valence_band_eV": 0.1, "below_conduction_band_eV": 1.16}, {"charges": "0/-1", "above_valence_band_eV": 0.45, "below_conduction_band_eV": 0.81}], "formation_energy_with_fermi_level_at_valence_band_top_eV": {"+3": 4.26, "+2": 3.41, "+1": 3.37, "0": 3.48, "-1": 3.93}, "formation_energy_with_fermi_level_in_mid_gap_eV": 3.3, "growth_for_these_energies": {"favours_the_defect": "most", "chemical_potentials_from_elements_at_0_K_eV": {"C": 0.0, "Bi": -0.87}, "in_equilibrium_with": ["elemental C", "elemental Mg", "solid Mg₃N₂ from the Materials Project"]}, "unpaired_electrons": {"+1": 0, "0": 1, "-1": 0}, "capture_of_a_carrier": {"charge_before": 0, "captures": "electron", "zero_phonon_line_eV": 0.81, "relaxation_energy_eV": 0.32, "mean_phonon_energy_meV": 35, "huang_rhys_factor": 9.1, "classical_barrier_to_nonradiative_capture_eV": 0.19, "emission_peak_if_radiative_eV": 0.49, "emission_width_at_300_K_eV": 0.33}}, "structure": {"cell": {"a": 4.396}, "sites": [["Mg", "3c", 0, 0.5, 0.5], ["Bi", "1a", 0, 0, 0], ["N", "1b", 0.5, 0.5, 0.5]], "relaxed_in": "r²SCAN", "starting_structure": "a calculated one from the Open Quantum Materials Database"}, "ground_state": {"method": "r²SCAN", "program": "our DFT code", "energy_above_hull_meV_per_atom": 0, "magnetic_order": "none"}, "notes_on_the_results": {"notes": ["Charges from +3 to −1 were calculated, in a supercell of 50 atoms whose images lie 9.8 Å apart. There, at one mean-value k-point, away from Γ, VASP relaxed 21 defect structures with PBEsol, and then, with r²SCAN, the best at each charge that the defect held. A relaxation stops, often at its first step in the second functional, once it is predicted to gain under 4 meV more in the first or 8 meV in the second, and that gain is counted. One that runs out of steps may have up to 50 meV left. The size correction (after Kumagai and Oba) uses a static permittivity of 27.", "Aligned by the mean electrostatic potential, HSE06's valence-band top lies 0.27 eV below r²SCAN's, and its conduction-band bottom 0.08 eV below r²SCAN's, whose gap is 1.07 eV with the supercell's settings. These values leave out spin–orbit coupling, which narrows the ground state's gap by 0.41 eV. Unless it is said below, a deep level stays put while those edges move, so its depth changes by that edge's shift.", "At a charge of −1, it has 8 Mg at 2.39 to 3.03 Å, where Bi had 12 Mg at 3.11 Å (of which 4 Mg are now 3.53 to 3.62 Å away), and lies 0.7 Å off the site. At a charge of 0, with one unpaired electron and 52% of the atoms' spin on one C, it has 8 Mg at 2.33 to 3.15 Å, where Bi had 12 Mg at 3.11 Å (of which 4 Mg are now 3.81 to 3.84 Å away), and lies 0.8 Å off the site. At a charge of +1, it has 4 Mg at 2.16 Å, where Bi had 12 Mg at 3.11 Å (of which 8 Mg are now 3.51 to 4.45 Å away), and lies 1.6 Å off the site.", "At a charge of 0 the defect can capture an electron from the conduction-band bottom, which frees 0.81 eV. The atoms then move, by 2.1 amu^½ Å in mass-weighted distance, and give 0.32 eV to phonons, so the emission peaks at 0.49 eV. Of that relaxation, 0.10 eV is the correction for the cell's size, mostly for the ions' polarisation beyond it. The motion and its forces are only those within the cell. By the forces that set off that motion, the phonons' mean energy is 35 meV, and so the Huang–Rhys factor is 9.1. That makes the band 0.25 eV wide at half its height in the cold, and 0.33 eV at 300 K. The two states' parabolas cross 0.19 eV up, which is the classical barrier to capture without light. Any error in HSE06's gap passes into these energies. Stiff modes rule the phonons' mean energy, so the Huang–Rhys factor is a lower bound. In our tests in GaN, this method's emission peaks were 0.15 to 0.9 eV too low.", "At a charge of +3 and +2, where it isn't stable, the last carriers may be the band's own, which only so small a cell holds near the defect. The level (+1/0) lies inside r²SCAN's own valence band, and would leave the gap if it moved with that edge to HSE06's. The level (+1/0) lies so near the valence-band top that the charge +1 may not be stable. Only the nearest neighbours are listed, so longer bonds may be left out."]}, "run_times": {"this_property": ["Our DFT code, r²SCAN single point (5 atoms, 108 k-points): 5 s on 4 vCPUs (AMD EPYC).", "Our DFT code, HSE06 single point with band energies (5 atoms, 256 k-points, bands at 3 k-points): 24 s on 16 vCPUs (Intel Xeon).", "Our DFT code, r²SCAN single point with band energies (5 atoms, 256 k-points, bands at 4 k-points): 8 s on 4 vCPUs (Intel Xeon).", "Our DFT code, r²SCAN DFPT Γ-point phonons, permittivity and Born charges with their ground state (5 atoms, 256 k-points, 2,048-point k-mesh for the density and further k-points of its own for the field's response): 2.0 min on 4 vCPUs (Intel Xeon).", "pydefect, finite-size charge corrections, 24 runs: 1 to 3 s each on 4 vCPUs, summing to 50 s.", "Its runs, timed or not, include those on the perfect crystal, and any on an element, but not those behind its hull of competing phases."]}}